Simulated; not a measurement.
{"formula": "LiTi2O4", "space_group": "Fd-3m", "property": "relaxed structure and ground state", "method": {"name": "revPBE+D3", "program": "dft", "in_general": "The crystal is relaxed with density functional theory in a plane-wave PAW code, using revPBE+D3, with spin. That is revPBE, a GGA functional, with the D3(BJ) correction for dispersion forces. DFT starts from a learned potential's guess (PET-MAD or PET-OMat) where that lies near the starting structure, and from the starting structure too where the guess goes far. A few collinear magnetic orders are tried wherever a moment survives, and the relaxation keeps the starting symmetry unless such an order lowers it. All this is at 0 K, for perfectly ordered crystals, without zero-point energy, spin–orbit coupling or a Hubbard U."}, "structure": {"origin_choice": 2, "cell": {"a": 8.342}, "sites": [["Li", "8a", 0.125, 0.125, 0.125], ["Ti", "16d", 0.5, 0.5, 0.5], ["O", "32e", 0.2609, 0.2609, 0.2609]], "relaxed_in": "revPBE+D3", "starting_structure": "a measured one from the Crystallography Open Database", "before_relaxation": {"space_group": "Fd-3m", "origin_choice": 2, "cell": {"a": 8.391}, "sites": [["Li", "8a", 0.125, 0.125, 0.125], ["Ti", "16d", 0.5, 0.5, 0.5], ["O", "32e", 0.265, 0.265, 0.265]]}}, "values": {"volume_Å3_per_atom": 10.37, "density_g_per_cm3": 3.81, "formation_energy_eV_per_atom": -2.797, "band_gap_eV": 0.0, "magnetic_order": "none"}, "measured": ["Measured at an unlisted temperature: a = 8.391 Å (Deschanvres et al., Materials Research Bulletin, 1971; COD 1001100). The relaxed volume is 1.7% smaller. In the measured cell, the relaxed fractional coordinates put every atom within 0.06 Å of its measured place."], "notes_on_the_results": {"notes": ["Relaxed LiTi₂O₄: space group Fd-3m, 14 atoms in the primitive cell, 10.37 Å³ per atom, 3.81 g/cm³", "Neighbours: Li has 4 O at 1.96 Å [LiO₄ tetrahedron]. Ti has 6 O at 2.00 Å [TiO₆ octahedron, angles 85 to 95°]. O has 1 Li at 1.96 Å and 3 Ti at 2.00 Å. The shortest Ti–Ti distance is 2.95 Å, Li–Ti 3.46 Å and Li–Li 3.61 Å.", "Formation energy: −2.797 eV per atom, from bcc Li (space group Im-3m), ω-Ti (space group P6/mmm; revPBE+D3 puts this form 19 meV per atom lower than hcp Ti) and O₂ molecules.", "Magnetism: no moments. No lower state came from starting with parallel or opposed spins. The first, coarse run had moments, which died in the relaxation.", "Band gap (revPBE+D3): none, so it is a metal. The density of states at the Fermi level, averaged over about 0.1 eV, is 0.44 per eV per atom."]}, "run_times": {"this_calculation": ["revPBE+D3 single point, 10 runs: from 3 s (14 atoms, 5×5×5 k-mesh, light settings) to 11 s (28 atoms, 64 k-points, spin-polarised, light settings) on 4 vCPUs (AMD EPYC), summing to 55 s.", "revPBE+D3 relaxation, 2 runs (14 atoms, 7×7×7 k-mesh, spin-polarised, 5 steps): 7 s each on 16 vCPUs (AMD EPYC).", "revPBE+D3 single point with band energies (14 atoms, 7×7×7 k-mesh, bands at 68 k-points): 7 s on 4 vCPUs (AMD EPYC).", "s-dftd3, D3 dispersion energies at several volumes (14 atoms): 1 s on 4 vCPUs (AMD EPYC).", "Together these used 7.9 vCPU-minutes."]}}